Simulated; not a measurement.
{"formula": "SrIn2P2", "space_group": "P6_3/mmc", "property": "point defect", "of": {"defect": "Si on P's site"}, "method": {"name": "HSE06 supercell at one k-point, with the atoms held where r²SCAN+rVV10 left them after a search in PBEsol, and corrected for its size", "program": "VASP 6.6.1, with our DFT code for the band gap and the permittivities, and pydefect 0.10.1 for the correction", "known_error": "Only two deep acceptors' levels were checked, which were 0.06 and 0.13 eV deeper than measured."}, "notes": ["Charges from +1 to −1 were calculated, in a supercell of 70 atoms whose images lie 10.9 Å apart. There, at one mean-value k-point, away from Γ, VASP relaxed seven defect structures with PBEsol, and then, with r²SCAN+rVV10, the best at each charge that the defect held. A relaxation stops, often at its first step in the second functional, once it is predicted to gain under 4 meV more in the first or 8 meV in the second, and that gain is counted. One that runs out of steps may have up to 50 meV left. The size correction (after Kumagai and Oba) uses a static permittivity of 14.6 to 17.9 by axis.", "Only the nearest neighbours are listed, so longer bonds may be left out.", "A shallow level's depth isn't the hybrid's own, since the model takes its mass and permittivity from the study in r²SCAN."], "caution": "The crystal's structure or ground state is in some doubt; see the notes after the results.", "values": {"host_band_gap_eV": 1.02, "stable_charges": [0, -1], "transition_levels": [{"charges": "0/-1", "above_valence_band_eV": 0.01, "below_conduction_band_eV": 1.01, "kind": "shallow acceptor"}]}, "structure": {"cell": {"a": 4.105, "c": 17.855}, "sites": [["Sr", "2a", 0, 0, 0], ["In", "4f", "1/3", "2/3", 0.1722], ["P", "4f", "1/3", "2/3", 0.6087]], "relaxed_in": "r²SCAN+rVV10", "starting_structure": "a measured one from the Crystallography Open Database"}, "ground_state": {"method": "r²SCAN+rVV10", "program": "our DFT code", "energy_above_hull_meV_per_atom": 0, "magnetic_order": "none"}, "notes_on_the_results": {"notes": ["VASP then ran HSE06 on two of the defect's structures and on the perfect cell, with the atoms held. Those are the states that were stable in r²SCAN or might become so, and the hybrid hasn't tested any other charge. The valence-band top is the perfect cell's highest level, moved by r²SCAN's step from its k-point to the true top, and the gap of 1.0 eV is HSE06's by our DFT code.", "As the Fermi level rises through the gap, the defect's charge goes from 0 to −1. (0/−1) is shallow: no deeper state of its hole was found, and a hydrogen-like model with a calculated band mass of 0.2 free-electron masses binds it by roughly 0.011 eV. No positive state was found to be stable in the gap.", "Counting from the valence-band top, the study from r²SCAN+rVV10's energies, in the same gap, has (0/−1) shallow, about 0.011 eV from the valence-band top by a hydrogen-like model.", "At a charge of −1, it has 3 In at 2.60 Å and 3 Sr at 3.05 Å, where P had 3 In at 2.63 Å and 3 Sr at 3.06 Å.", "The remaining notes are on the crystal's structure and ground state.", "Learned potentials relaxed some other structures of this formula and put them higher, and DFT didn't calculate them, so one may still be lower.", "At its size, the gap in r²SCAN+rVV10 is typically 20 to 40% too narrow, by our tests, and can be under half the real one."]}, "run_times": {"this_property": ["Our DFT code, r²SCAN single point, 2 runs (10 atoms): 7 s (72 k-points) and 9 s (243 k-points) on 4 vCPUs (AMD EPYC).", "Our DFT code, r²SCAN single point with band energies, 3 runs (10 atoms): from 9 s (128 k-points, bands at 13 k-points) to 19 s (128 k-points, bands at 66 k-points) on 4 vCPUs (AMD EPYC), summing to 38 s.", "Our DFT code, HSE06 single point with band energies (10 atoms, 98 k-points, bands at 1 k-point): 42 s on 16 vCPUs (AMD EPYC).", "Our DFT code, r²SCAN DFPT Γ-point phonons, permittivity and Born charges with their ground state (10 atoms, 128 k-points, further k-points of its own for the field's response): 60 s on 16 vCPUs (AMD EPYC).", "pydefect, finite-size charge corrections, 7 runs: 2 to 3 s each on 4 vCPUs, summing to 15 s.", "Its runs, timed or not, include those on the perfect crystal, and the semilocal search for the defect's structures."]}}